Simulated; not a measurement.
{"formula": "LiTl3Mn2Cl9", "space_group": "P-3m1", "property": "electric field gradients and quadrupole couplings", "method": {"name": "r²SCAN+U (U = 1.7 eV on Mn)", "program": "dft", "known_error": "In our tests on 74 crystals, none a known magnet or with a U, 83 quadrupole couplings lay typically 10% from the measured ones, but small ones can be far off, and in four salts with nearly degenerate d orbitals Fe's Mössbauer splittings were mostly 1.6 to 3 times too large."}, "notes": ["The gradients are for atoms at rest. Vzz is the tensor's principal value of largest size. A coupling is the size of eQVzz/h, for the isotope's tabulated quadrupole moment Q (Stone, IAEA, INDC(NDS)-0833, 2021). A site's number counts its element's sites in the structure's order.", "Spin–orbit coupling is left out, which can move the gradients at and beside Tl. In our tests it moved some heavy elements' by next to nothing, and Bi's in Bi₂Se₃ by over half.", "We haven't compared a gradient at Tl1 and Tl2 with measurement, so the known error doesn't cover it.", "The gradients are those of the magnetic state, whose order, uneven filling of the orbitals or slight distortion can give a site a gradient or an asymmetry that the structure's symmetry forbids. Where it makes a site's atoms differ, the largest is given. An NQR line leaves out the hyperfine field of that order, which would split it.", "The remaining notes are on the crystal's structure and ground state.", "r²SCAN+U can choose the wrong magnetic order, or give one to a crystal that really has none."], "caution": "Some of these results are doubtful; see the notes after them.", "structure": {"cell": {"a": 7.001, "c": 8.614}, "sites": [["Li", "1a", 0, 0, 0], ["Tl", "1b", 0, 0, 0.5], ["Tl", "2d", "1/3", "2/3", 0.1468], ["Mn", "2d", "1/3", "2/3", 0.6714], ["Cl", "3f", 0.5, 0, 0.5], ["Cl", "6i", 0.1685, 0.8315, 0.8272]], "relaxed_in": "r²SCAN+U (U = 1.7 eV on Mn)", "starting_structure": "a calculated one from the Alexandria database"}, "values": {"sites": {"Li": {"Vzz_1e21_V_per_m2": -0.01}, "Tl1": {"Vzz_1e21_V_per_m2": -1.68, "asymmetry": 0.0}, "Tl2": {"Vzz_1e21_V_per_m2": 0.45, "asymmetry": 0.0}, "Mn": {"Vzz_1e21_V_per_m2": 0.4, "asymmetry": 0.0, "isotope": "55Mn", "quadrupole_coupling_size_MHz": 3.16, "highest_NQR_line_MHz": 0.947}, "Cl1": {"Vzz_1e21_V_per_m2": 15.9, "asymmetry": 0.07, "Vzz_axis": "towards a neighbouring Mn", "isotope": "35Cl", "quadrupole_coupling_size_MHz": 31.5, "highest_NQR_line_MHz": 15.7}, "Cl2": {"Vzz_1e21_V_per_m2": 9.48, "asymmetry": 0.07, "Vzz_axis": "along its bonds to Li and Mn", "isotope": "35Cl", "quadrupole_coupling_size_MHz": 18.7, "highest_NQR_line_MHz": 9.37}}}, "ground_state": {"method": "r²SCAN+U", "program": "dft", "energy_above_hull_meV_per_atom": 35, "magnetic_order": "ferromagnetic"}, "notes_on_the_results": {"notes": ["By Löwdin's projections, Cl1's p orbital along the axis of Vzz holds 1.72 electrons, and the two across it 1.91 each on average; Cl2's p orbital along the axis of Vzz holds 1.79 electrons, and the two across it 1.89 each on average. These counts move charge from anions to cations, so they compare only between sites with like neighbours, and to about 0.03 electron. In our tests an imbalance of under 0.2 electron followed the gradient poorly.", "At Li, Tl1, Tl2 and Mn, a coarser mesh of k-points may change the gradient by up to a quarter, or by 0.04 × 10²¹ V/m² where it is small.", "At Li the asymmetry comes out as 0.00, and 7Li's coupling and highest NQR line as 0.0063 and 0.0031 MHz. Only Vzz is given as a value, and it shows only that the gradient is near zero, since in a metal so small a one may be mostly the k-mesh's noise.", "The remaining notes are on the crystal's structure and ground state.", "The electrons with a U may settle in several states, and this is the lowest that a search found in this cell.", "The ground state's Fermi level lies about 0.3 eV below a gap of about 3.1 eV, with 1 hole between them for every 15 atoms.", "The crystal comes out as a metal with its U, which suits insulators: a U favours moments, and an order of charges or orbitals that would open a gap can be missed."]}, "run_times": {"this_property": ["r²SCAN+U single point with electric field gradients, 2 runs (15 atoms, spin-polarised): 61 s (288 k-points) and 66 s (486 k-points) on 16 vCPUs (Intel Xeon).", "r²SCAN+U single point (15 atoms, 288 k-points, spin-polarised): 41 s on 16 vCPUs (Intel Xeon).", "Together these used 45 vCPU-minutes."]}}